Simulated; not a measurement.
{"material": "amorphous SiO₂/largely crystalline HfO₂ with an oxide layer of Be", "family": "dipole layers between amorphous silica and largely crystalline hafnia", "design": {"dopant": "Be", "codopant": null, "share": 50}, "added_cations_1e14_per_cm2": {"Be": 7.26}, "method": "Learned potentials made this structure. NEP89 quenched the two films, and PET-MAD relaxed them, and then, with every mass set to 25 u, melted the middle of the stack at 5000 K, held it at 3200 K for 4.5 ps, cooled it to 1400 K in 9 ps and then to 100 K, and relaxed it. r²SCAN at 500 eV (PAW, Γ point, dipole correction) then relaxed it for up to 12 steps, towards 0.12 eV/Å. Atoms tagged 0 stayed where the potentials put them, and those tagged 2 moved as one body. The undoped stacks' and crystalline oxides' values were calculated beforehand in the DFT code, with the same PAW files. A threshold shift is the vacuum step of a blank, which is the same stack with a layer of HfO₂, less this stack's.", "check_against_measurements": "This method missed its check: for six elements, differences between mean shifts were 0.32 V off, where 0.25 was allowed and predicting no change gives 0.44. That supports a large change's direction, and not its size. The other quantities are unchecked. No measured shift was compared for Be.", "limits": "There is no silicon channel, gate metal or fixed charge, and the layer was put at the interface by hand. The potentials have no explicit long-range electrostatics. PET-MAD's energies favour large dipoles more than r²SCAN's do, so it probably exaggerates differences between layers. The slab's free faces can set its gap. The melt's height is fixed by an assumed volume for each oxide, which the added thickness mostly repeats.", "note": "This is one small glass. Its step scatters from glass to glass by 0.6 to 1.2 V, depending on the layer, so only the mean of many is a prediction. A state's shares are as the DFT code divides it among the atoms, and another division would give other shares.", "zero_of_the_shifts": "The blank only adds HfO₂ to HfO₂, which should shift nothing, yet its vacuum step lies 0.26 ± 0.05 V from that of the stack with no layer, for an unknown cause. So the zero of these shifts is unsure by about that much, and those from the blank were mostly more negative than the measured ones.", "threshold_shift_of_all_cells_V": {"mean": 0.151, "standard_error": 0.078, "cells": 127, "mean_from_the_stack_with_no_layer": 0.411}, "r2SCAN": {"vacuum_step_hafnia_less_silica_eV": -1.465, "slab_gap_eV": 4.489, "highest_filled_state_shares": {"Si": 0.02, "O": 0.94, "Hf": 0.02, "Be": 0.02}, "lowest_empty_state_shares": {"Si": 0.0, "O": 0.4, "Hf": 0.6, "Be": 0.0}, "threshold_shift_V": -0.061, "largest_force_left_eV_per_angstrom": 0.071, "dopants": {"Be": {"effective_coordination_number": 3.07, "oxygen_bond_angstrom": 1.557, "share_of_its_oxygens_on_Si": 0.43, "share_of_its_oxygens_on_Hf": 0.65}}, "Si_O_Si_bridges": 41, "oxygens_on_one_Si": 14, "O_O_bonds": 0}, "structure_from_the_learned_potentials": {"cell_angstrom": [10.5, 10.5, 28.0], "elements": "Si Si O O Si O Si O Si Si O O O O O O Si O O Si O O Si O O O O O Si O O O O Si O O Si Si O O Si O Si Si O O Si Si O O O O O O Si O O O O O O O Si O O Si O Si Si O O Si O O O Hf Hf O Hf Hf O Hf Hf O O O O O O Hf O O O O O O O O O Hf Hf O O O Hf Hf O O O Hf O O O O Hf O Hf O O Hf Hf O Hf Hf Hf Hf O O O O O Hf O Hf O O O O O Hf O O O Hf O Be O Be Be Be O Be Be O O O Be O Be O", "tags": "1010111100011110001000011011000000011001111000111010100111000110000100011122122211121221221112212221211211121222212111221211212111222211212111221111111111111111", "positions_angstrom": [[9.583, 3.92, 11.634], [3.743, 7.962, 6.352], [3.769, 5.994, 14.329], [6.683, 7.696, 8.247], [8.097, 6.65, 11.536], [1.231, 7.81, 9.683], [2.007, 9.606, 13.771], [2.721, 5.62, 9.389], [7.82, 4.75, 7.405], [2.595, 2.684, 7.682], [5.491, 1.182, 6.518], [3.342, 3.013, 12.722], [2.004, 2.959, 14.798], [1.186, 9.442, 12.386], [5.8, 9.669, 10.584], [7.615, 5.301, 8.924], [2.109, 6.927, 8.662], [10.08, 1.79, 8.518], [6.659, 6.912, 10.666], [6.416, 6.373, 9.132], [4.412, 10.348, 8.48], [3.906, 3.559, 8.001], [4.159, 0.345, 6.944], [5.993, 0.6, 16.875], [1.196, 9.358, 15.166], [9.396, 4.462, 7.242], [5.945, 3.018, 12.389], [4.458, 1.422, 10.816], [6.806, 7.455, 6.635], [1.114, 6.364, 7.53], [6.284, 1.548, 9.015], [2.072, 2.208, 9.118], [2.573, 7.153, 5.5], [4.028, 4.717, 9.122], [5.128, 5.672, 8.469], [10.408, 3.63, 10.259], [10.164, 8.241, 9.752], [6.64, 1.864, 7.45], [7.368, 5.939, 6.38], [2.587, 0.604, 13.709], [0.084, 10.425, 11.717], [8.448, 5.088, 11.656], [8.126, 7.44, 14.526], [9.496, 8.738, 6.707], [3.752, 9.564, 6.052], [1.523, 3.654, 7.008], [4.609, 2.846, 11.578], [0.557, 2.214, 9.738], [4.424, 4.092, 10.551], [0.493, 5.216, 5.312], [4.746, 4.772, 16.735], [6.892, 3.44, 7.172], [8.638, 2.645, 12.026], [9.544, 8.254, 8.268], [1.056, 6.641, 5.938], [9.314, 7.25, 10.688], [9.998, 9.695, 10.397], [0.679, 1.3, 11.066], [3.296, 7.754, 7.916], [2.926, 1.389, 6.791], [8.011, 1.134, 7.052], [7.498, 8.756, 15.265], [3.157, 2.035, 14.124], [10.473, 7.84, 5.755], [5.292, 7.533, 6.02], [9.605, 1.288, 7.024], [10.063, 10.273, 6.642], [5.273, 0.444, 9.764], [0.107, 3.94, 6.304], [7.954, 8.522, 6.165], [10.096, 2.412, 5.916], [3.561, 7.11, 13.082], [3.347, 2.224, 18.537], [0.623, 9.304, 19.004], [1.959, 4.035, 20.871], [8.679, 0.534, 22.253], [8.396, 2.312, 16.113], [4.677, 7.54, 20.677], [3.432, 0.536, 22.262], [6.093, 2.285, 21.152], [9.715, 7.495, 14.602], [7.147, 9.416, 17.09], [1.949, 4.711, 13.43], [9.93, 4.038, 20.666], [1.098, 0.776, 17.376], [9.929, 0.537, 20.67], [4.728, 2.289, 22.629], [5.89, 9.397, 18.965], [4.678, 0.54, 20.674], [0.846, 5.786, 21.152], [2.323, 6.317, 12.361], [8.64, 9.067, 18.397], [7.091, 3.541, 16.997], [9.927, 7.537, 20.667], [1.958, 7.538, 20.872], [8.756, 0.464, 16.758], [9.976, 2.288, 22.627], [7.536, 9.287, 22.676], [7.536, 5.782, 22.681], [9.919, 0.518, 18.494], [6.093, 9.286, 21.154], [8.692, 5.793, 17.976], [5.867, 2.37, 19.036], [2.286, 2.286, 22.688], [9.886, 7.434, 18.534], [2.0, 9.416, 17.26], [0.615, 2.315, 19.102], [2.287, 9.287, 22.687], [5.836, 5.621, 19.006], [3.431, 7.536, 22.264], [7.208, 0.536, 20.861], [4.678, 4.043, 20.677], [1.958, 0.536, 20.874], [3.343, 9.32, 18.839], [0.845, 2.286, 21.156], [7.908, 2.108, 14.198], [6.827, 5.622, 17.046], [3.279, 5.878, 18.513], [9.977, 9.282, 22.627], [8.682, 7.532, 22.253], [10.221, 4.057, 18.388], [7.535, 2.284, 22.676], [4.577, 0.526, 18.518], [4.515, 7.618, 18.559], [0.844, 9.285, 21.155], [3.08, 5.872, 16.291], [7.208, 4.036, 20.862], [7.734, 7.364, 12.919], [6.096, 7.561, 17.245], [3.314, 7.758, 16.784], [7.205, 7.534, 20.869], [3.431, 4.036, 22.263], [9.977, 5.783, 22.624], [8.681, 4.033, 22.252], [0.539, 5.782, 19.059], [0.519, 7.834, 16.947], [4.728, 5.787, 22.638], [4.708, 7.502, 12.071], [2.285, 5.787, 22.683], [4.243, 4.117, 18.626], [1.676, 3.786, 17.408], [1.405, 5.284, 15.292], [4.73, 9.288, 22.633], [6.091, 5.784, 21.16], [0.193, 4.225, 12.762], [1.089, 3.756, 15.923], [3.155, 8.493, 13.822], [7.288, 2.834, 12.907], [4.743, 0.826, 15.92], [5.614, 8.306, 11.214], [10.005, 3.442, 16.313], [0.212, 8.156, 15.453], [7.18, 2.791, 18.386], [4.54, 1.879, 14.882], [7.49, 6.121, 15.266], [8.677, 2.393, 18.492], [8.877, 1.519, 13.096], [9.548, 0.249, 12.883], [1.835, 2.21, 18.002], [3.603, 0.129, 16.7]]}, "structure_after_r2SCAN": {"cell_angstrom": [10.5, 10.5, 28.0], "elements": "Si Si O O Si O Si O Si Si O O O O O O Si O O Si O O Si O O O O O Si O O O O Si O O Si Si O O Si O Si Si O O Si Si O O O O O O Si O O O O O O O Si O O Si O Si Si O O Si O O O Hf Hf O Hf Hf O Hf Hf O O O O O O Hf O O O O O O O O O Hf Hf O O O Hf Hf O O O Hf O O O O Hf O Hf O O Hf Hf O Hf Hf Hf Hf O O O O O Hf O Hf O O O O O Hf O O O Hf O Be O Be Be Be O Be Be O O O Be O Be O", "tags": "1010111100011110001000011011000000011001111000111010100111000110000100011122122211121221221112212221211211121222212111221211212111222211212111221111111111111111", "positions_angstrom": [[9.634, 3.953, 11.607], [3.743, 7.962, 6.352], [3.808, 6.09, 14.337], [6.683, 7.696, 8.247], [8.148, 6.656, 11.5], [1.254, 7.849, 9.664], [2.08, 9.689, 13.684], [2.719, 5.618, 9.395], [7.82, 4.75, 7.405], [2.595, 2.684, 7.682], [5.491, 1.182, 6.518], [3.403, 3.081, 12.654], [2.13, 3.066, 14.759], [1.25, 9.473, 12.317], [5.838, 9.667, 10.561], [7.615, 5.301, 8.924], [2.109, 6.927, 8.662], [10.08, 1.79, 8.518], [6.709, 6.924, 10.651], [6.416, 6.373, 9.132], [4.412, 10.348, 8.48], [3.906, 3.559, 8.001], [4.159, 0.345, 6.944], [6.123, 0.682, 16.732], [1.283, 9.417, 15.078], [9.396, 4.462, 7.242], [6.022, 3.029, 12.317], [4.472, 1.422, 10.809], [6.806, 7.455, 6.635], [1.114, 6.364, 7.53], [6.284, 1.548, 9.015], [2.072, 2.208, 9.118], [2.573, 7.153, 5.5], [4.028, 4.717, 9.122], [5.128, 5.672, 8.469], [10.432, 3.665, 10.215], [10.18, 8.24, 9.74], [6.64, 1.864, 7.45], [7.368, 5.939, 6.38], [2.563, 0.718, 13.627], [0.097, 10.43, 11.699], [8.465, 5.091, 11.688], [8.283, 7.499, 14.433], [9.496, 8.738, 6.707], [3.752, 9.564, 6.052], [1.523, 3.654, 7.008], [4.668, 2.857, 11.539], [0.558, 2.231, 9.723], [4.477, 4.106, 10.529], [0.493, 5.216, 5.312], [4.843, 4.867, 16.644], [6.892, 3.44, 7.172], [8.716, 2.655, 11.982], [9.544, 8.254, 8.268], [1.056, 6.641, 5.938], [9.384, 7.17, 10.632], [9.956, 9.669, 10.426], [0.661, 1.308, 11.038], [3.296, 7.754, 7.916], [2.926, 1.389, 6.791], [8.011, 1.134, 7.052], [7.701, 8.815, 15.201], [3.223, 2.11, 14.043], [10.473, 7.84, 5.755], [5.292, 7.533, 6.02], [9.605, 1.288, 7.024], [10.063, 10.273, 6.642], [5.283, 0.438, 9.756], [0.107, 3.94, 6.304], [7.954, 8.522, 6.165], [10.096, 2.412, 5.916], [3.645, 7.192, 13.087], [3.486, 2.301, 18.412], [0.768, 9.39, 18.88], [2.117, 4.133, 20.757], [8.836, 0.632, 22.139], [8.503, 2.399, 16.048], [4.835, 7.638, 20.564], [3.59, 0.634, 22.149], [6.251, 2.384, 21.038], [9.873, 7.51, 14.476], [7.292, 9.501, 16.996], [2.016, 4.807, 13.374], [10.087, 4.136, 20.553], [1.256, 0.87, 17.27], [10.086, 0.635, 20.557], [4.886, 2.387, 22.515], [6.043, 9.502, 18.851], [4.836, 0.638, 20.561], [1.003, 5.884, 21.039], [2.397, 6.43, 12.346], [8.777, 9.122, 18.292], [7.214, 3.652, 16.911], [10.085, 7.635, 20.554], [2.116, 7.636, 20.759], [8.885, 0.564, 16.706], [10.134, 2.387, 22.513], [7.694, 9.385, 22.563], [7.693, 5.88, 22.568], [10.088, 0.62, 18.389], [6.251, 9.384, 21.041], [8.834, 5.873, 17.858], [6.015, 2.466, 18.923], [2.443, 2.384, 22.574], [10.016, 7.512, 18.425], [2.137, 9.48, 17.154], [0.769, 2.42, 18.98], [2.444, 9.385, 22.573], [6.002, 5.702, 18.897], [3.588, 7.634, 22.15], [7.365, 0.634, 20.747], [4.836, 4.142, 20.563], [2.116, 0.634, 20.76], [3.488, 9.416, 18.739], [1.003, 2.384, 21.042], [7.982, 2.184, 14.152], [6.947, 5.717, 16.935], [3.432, 5.946, 18.48], [10.135, 9.38, 22.513], [8.84, 7.63, 22.14], [10.35, 4.165, 18.294], [7.692, 2.382, 22.562], [4.717, 0.61, 18.394], [4.649, 7.702, 18.45], [1.002, 9.383, 21.042], [3.104, 5.897, 16.291], [7.366, 4.134, 20.748], [7.836, 7.462, 12.843], [6.224, 7.651, 17.144], [3.421, 7.797, 16.725], [7.362, 7.632, 20.755], [3.588, 4.134, 22.15], [10.134, 5.881, 22.51], [8.839, 4.131, 22.138], [0.686, 5.877, 18.95], [0.668, 7.864, 16.842], [4.885, 5.885, 22.525], [4.84, 7.5, 12.108], [2.442, 5.885, 22.57], [4.4, 4.184, 18.534], [1.833, 3.923, 17.3], [1.434, 5.363, 15.212], [4.887, 9.387, 22.519], [6.248, 5.882, 21.046], [0.271, 4.259, 12.706], [1.184, 3.847, 15.835], [3.281, 8.633, 13.744], [7.364, 2.871, 12.844], [4.866, 0.863, 15.784], [5.706, 8.318, 11.226], [10.135, 3.485, 16.228], [0.344, 8.185, 15.355], [7.325, 2.921, 18.301], [4.629, 1.898, 14.736], [7.632, 6.184, 15.158], [8.808, 2.513, 18.409], [8.939, 1.55, 13.071], [9.601, 0.27, 12.896], [1.98, 2.314, 17.885], [3.74, 0.17, 16.574]]}, "run_times": ["melt and quench of 2 cells with the learned potential PET-MAD, 64 runs (160 atoms): 2,552 to 5,423 s each on 4 vCPUs (AMD EPYC, Intel Xeon).", "r²SCAN relaxation, 127 runs (160 atoms): 100 to 763 s each on 16 vCPUs (AMD EPYC, Intel Xeon).", "HSE06 single point, 4 runs (160 atoms): 381 to 795 s each on 16 vCPUs (AMD EPYC, Intel Xeon)."]}